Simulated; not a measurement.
{"step": "Mo(CO)(NO)* → Mo(NO)* + CO*", "face": "Mo(111)", "about": "Part of a network of reactions for the thermal atomic layer deposition of Mo on itself. The slab was cut from the crystal at rev-vdW-DF2's lattice (a = 3.149 Å), and is 9.7 Å thick, with its lowest 50% of atoms held. In rev-vdW-DF2 its surface energy is 8% above that of the lowest face that was tried, (110). In rev-vdW-DF2's tests of this slab with Cl, CO and an adatom, a finer k-mesh than the energies' moved an energy of adsorption by up to 0.03 eV (1.5%), a wider cell (where the site was the same) by 0.010 eV (0.6%), and more held layers by 0.06 eV (3.7%), where the percentages are of those energies' mean size.", "method": "Plane-wave PAW DFT in our DFT code. rev-vdW-DF2 made the structures and vibrations, from starts that learned potentials proposed, and r²SCAN+rVV10, optB88-vdW and RPBE are single points on those structures. optB88-vdW is close kin to rev-vdW-DF2, so their agreement shows little, and RPBE has no dispersion, so it binds large fragments too weakly. A star marks what is adsorbed. Each fragment is alone in its cell on a clean face, where a film that grows is crowded and rough. Energies are electronic, with no zero-point energy unless they say so. The slab is Mo84, with its lowest 42 atoms held, in a cell of 1.20 nm² by 25 Å, with a dipole correction. Its k-mesh is 2×2 shifted for structures and 3×3 shifted for energies, which are extrapolated from a Gaussian smearing of 0.2 eV. Each energy had a search for lower electronic states. rev-vdW-DF2's also tested for a magnet, and the other methods have spin only where it found one. Wavenumbers are with the slab held still, so by the reduced mass the stretch of a bond to one of its atoms is too low, by up to about half where that atom is much the lighter. Reactants and products are each at their lowest found, and apart, from runs that aren't among those timed here. Atoms count as bonded within 1.22 times the sum of their covalent radii plus 0.1 Å, and hollows of different stacking aren't told apart.", "search": "The learned potential PET-MAD began 18 scans and 40 guesses with the bonds half made, and refined the lowest, which it also tried at 24 other places. Another learned potential climbed from 32 copies of the lowest tops. DFT tried 4 of the lowest paths, and a lower one may exist. Moves between sites and conformers are taken to be faster than the step. One calculator jumped between all these structures, which is the likely cause of any warning on its trajectory's energy.", "known_errors": ["Against 15 barriers of small molecules on Ru, Rh, Ir and NiAl, derived from measurements (three are those of functionals that match molecular beams, one of them RPBE), the mean absolute error was 0.41 eV (46% of the mean size) in rev-vdW-DF2, 0.50 (55%) in r²SCAN+rVV10, 0.35 (39%) in optB88-vdW and 0.16 (18%) in RPBE. On average rev-vdW-DF2 put the 7 from the gas 0.56 eV (77%) too low, the 5 splittings on the surface 0.29 eV (31%) too low and the 3 recombinations 0.28 eV (22%) too high. In rev-vdW-DF2, 29 differences between them of over 0.2 eV (0.87 on average) were 58% off, and 86% had the right sign. So rev-vdW-DF2 missed our pass mark (0.2 eV and 25%, with differences under 50% off and 85% right in sign). RPBE met it. Trends between faces are barely tested. No measured case had a halogen, a precursor or a large ligand, or was on Mo or a silicide.", "In all 26 whole reactions that were checked against tabulated enthalpies (of metal halides, carbonyls and RuO₄), all four methods put the way from the gaseous precursor to the film too far uphill, by a mean 1.6 to 1.9 eV a molecule (47% to 57% of the mean size). Their spread doesn't show this error, and how it's shared among the steps is unknown.", "A random 162 steps were searched again on PET-MAD alone, about three times as hard and from another seed. In rev-vdW-DF2 its top was over 0.1 eV lower (about 14% of a typical barrier) in 24, and that much higher in 11. Only 10 of the lower ones were converged saddles that lead to the products, and those were at most 0.5 eV lower.", "As a test of the program alone, VASP made r²SCAN+rVV10 single points on the same structures for 1099 steps of smaller fragments without spin. Its barriers differed from our DFT code's by a mean 0.004 eV (0.6% of their mean size), and by at most 0.03."], "outcome": "The top is a saddle that was converged on DFT's forces, with a negative curvature along its mode. DFT relaxations from its two sides gave the structures before and after it. Those could stop at 0.05 eV/Å, so either may be a shelf and no true minimum.", "top_above_the_reactants_eV": {"r²SCAN+rVV10": 0.64, "optB88-vdW": 0.56, "RPBE": 0.58}, "reaction_energy_eV": {"rev-vdW-DF2": 0.19, "r²SCAN+rVV10": 0.27, "optB88-vdW": 0.24, "RPBE": 0.16, "range": "0.11 eV, 51% of their mean size (0.08 eV without RPBE)", "signs": "agree"}, "rates": {"about": "By transition-state theory, at kT/h over the highest in free energy of the top and the two sides, with no tunnelling, diffusion or count of equivalent paths. Where two fragments meet, a constant is per site, and is to be multiplied by both coverages. The adsorbate's atoms vibrate harmonically on a rigid slab, with imaginary modes and those under 50 cm⁻¹ raised to that, which understates the entropy of what is loosely bound.", "°C": [200, 300, 400], "forward": {"rev-vdW-DF2_zero_point_change_to_the_top_eV": -0.02, "rev-vdW-DF2_prefactor_over_the_top_at_300_°C_per_s": "5.2e+12", "log10_rate_constant_per_s": {"rev-vdW-DF2": [6.9, 7.9, 8.6], "r²SCAN+rVV10": [6.1, 7.3, 8.1], "optB88-vdW": [6.9, 8.0, 8.7], "RPBE": [6.8, 7.8, 8.6], "range": [0.8, 0.7, 0.6], "range_without_RPBE": [0.8, 0.7, 0.6]}}, "backward": {"rev-vdW-DF2_zero_point_change_to_the_top_eV": 0.0, "rev-vdW-DF2_prefactor_over_the_top_at_300_°C_per_s": "3.6e+12", "log10_rate_constant_per_s": {"rev-vdW-DF2": [8.5, 9.2, 9.7], "r²SCAN+rVV10": [8.6, 9.3, 9.8], "optB88-vdW": [9.1, 9.7, 10.1], "RPBE": [8.1, 8.9, 9.5], "range": [1.0, 0.8, 0.6], "range_without_RPBE": [0.6, 0.5, 0.4]}}}, "in_rev-vdW-DF2": {"apart": {"Mo(CO)(NO)*": "Mo to 7 Mo; C to 2 Mo; O to 2 Mo; N to 2 Mo", "Mo(NO)*": "Mo to 7 Mo; N to 2 Mo", "CO*": "C to 4 Mo; O to 1 Mo"}, "along_the_path": {"before": {"eV_against_the_top_on_the_structures_mesh": -0.26, "parting_Mo1–C2_Å": 1.98, "bonded": "Mo to 7 Mo; C to 2 Mo; O to 2 Mo; N to 2 Mo; O to 1 Mo"}, "top": {"eV_against_the_top_on_the_structures_mesh": 0.0, "parting_Mo1–C2_Å": 2.74, "bonded": "Mo to 7 Mo; C to 2 Mo; O to 1 Mo (×2); N to 2 Mo"}, "after": {"eV_against_the_top_on_the_structures_mesh": -0.1, "parting_Mo1–C2_Å": 3.29, "bonded": "Mo to 7 Mo; C to 3 Mo; O to 1 Mo (×2); N to 2 Mo"}}, "at_the_top": {"bonds_to_the_slab_Å": {"Mo1–Mo(s)": [2.46, 2.68, 2.75, 2.9, 2.94, 3.04, 3.14], "C2–Mo(s)": [1.96, 2.28], "O3–Mo(s)": [2.25], "N4–Mo(s)": [2.1, 2.19], "O5–Mo(s)": [2.0]}, "own_bonds_Å": {"C2–O3": 1.26, "Mo1–N4": 2.02, "N4–O5": 1.4}, "bader_charge_e": -1.88, "bader_charges_e": {"Mo1": 0.39, "C2": 0.16, "O3": -1.16, "N4": -0.67, "O5": -0.61}, "work_function_eV": {"clean": 4.27, "with_it": 4.61}, "d_band_centre_of_the_bonded_atoms_when_clean_eV": -0.16, "largest_move_of_a_slab_atom_Å": 0.24, "wavenumbers_cm-1": "12i 113 122 171 194 204 249 303 365 382 411 480 486 844 1372", "structure_Å": "Mo1 0.00 0.00 0.90; C2 1.95 -1.89 1.22; O3 1.68 -3.05 1.62; N4 -1.70 1.03 1.28; O5 -1.59 2.24 1.96; Mo(s) 0.04 0.17 -1.54; Mo(s) -2.56 0.65 -0.60; Mo(s) 1.71 2.12 -0.67; Mo(s) 0.82 -2.31 -0.73; Mo(s) -1.71 -1.88 0.05; Mo(s) -0.81 2.69 0.17; Mo(s) 2.64 -0.35 0.21; Mo(s) 1.70 -4.68 0.07"}}, "run_times": ["a search for a fragment's poses with the learned potential PET-MAD (89 atoms): 907 s on 16 vCPUs (AMD EPYC).", "a search for a step's saddles with the learned potential PET-MAD (89 atoms): 834 s on 16 vCPUs (AMD EPYC).", "rev-vdW-DF2 search for a saddle and its ends in our DFT code, with the learned potential PET-MAD choosing the steps, 2 runs (89 atoms): 1,141 to 3,705 s each on 16 vCPUs (Intel Xeon).", "rev-vdW-DF2 relaxation of a slab in our DFT code (84 atoms): 71 s on 16 vCPUs (Intel Xeon).", "rev-vdW-DF2 single point on a slab in our DFT code, with a search for lower electronic states, 3 runs (84 to 89 atoms): 55 to 929 s each on 16 vCPUs (AMD EPYC, Intel Xeon).", "r²SCAN+rVV10 single point on a slab in our DFT code, with a search for lower electronic states, 2 runs (84 to 89 atoms): 183 to 271 s each on 16 vCPUs (AMD EPYC).", "optB88-vdW single point on a slab in our DFT code, with a search for lower electronic states, 2 runs (84 to 89 atoms): 81 s each on 16 vCPUs (AMD EPYC, Intel Xeon).", "RPBE single point on a slab in our DFT code, with a search for lower electronic states, 2 runs (84 to 89 atoms): 100 to 168 s each on 16 vCPUs (AMD EPYC, Intel Xeon).", "searches for saddles and their ends with a learned potential, and not DFT (89 atoms): 51 s on one shared H100.", "rev-vdW-DF2 force constants of an adsorbate by finite differences in our DFT code (89 atoms): 777 s on 16 vCPUs (AMD EPYC)."]}